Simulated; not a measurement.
{"formula": "BaAuSF", "space_group": "Cmme", "property": "Mössbauer parameters", "of": {"nucleus": "197Au"}, "method": {"name": "r²SCAN", "program": "dft", "known_error": "Those of linear gold(I) were 11 to 38% too small, and those of square-planar gold(III) up to 1.9 mm/s off, most of all where the measured one is near zero."}, "notes": ["Spin–orbit coupling is left out, which can move the gradients at and beside Au. In our tests it moved some heavy elements' by next to nothing, and Bi's in Bi₂Se₃ by over half.", "The remaining notes are on the crystal's structure and ground state.", "In our tests on compounds of Rh, Ir, Pd, Pt or Au with oxygen or a halogen, the gap in r²SCAN was typically 30 to 50% narrower than HSE06's, which may itself be too wide.", "With spin–orbit coupling a gap in r²SCAN is usually too narrow, so it needn't be nearer the real one than the gap without."], "values": {"sites": {"Au": {"isomer_shift_mm_per_s": null, "quadrupole_splitting_mm_per_s": -4.86, "Vzz_1e21_V_per_m2": -42.8, "asymmetry": 0.66, "Vzz_axis": "towards a neighbouring S"}}}, "structure": {"cell": {"a": 6.247, "b": 6.217, "c": 9.185}, "sites": [["Ba", "4g", 0, 0.25, 0.3389], ["Au", "4e", 0.25, 0.25, 0], ["S", "4g", 0, 0.25, 0.8078], ["F", "4b", 0.25, 0, 0.5]], "relaxed_in": "r²SCAN", "starting_structure": "a guess, made by putting other elements into another crystal's structure, and relaxing or resizing it with learned potentials"}, "ground_state": {"method": "r²SCAN", "program": "dft", "energy_above_hull_meV_per_atom": 0, "magnetic_order": "none"}, "notes_on_the_results": {"notes": ["The parameters are for atoms at rest. Velocities are for the γ ray of 77.3 keV. The splitting has the sign of eQVzz, for the ground level's tabulated quadrupole moment Q of +547 mb (Stone, IAEA, INDC(NDS)-0833, 2021).", "At Au the isomer shift comes out as +1.76 mm/s.", "By Löwdin's projections in the DFT code, Au's d orbitals hold 9.67 electrons, and dxy + dx²−y² − (dxz + dyz)/2 − dz² is +0.21, with z along the axis of Vzz. These counts move charge from anions to cations, so they compare only between sites with like neighbours, and to about 0.03 electron. A positive imbalance makes Vzz more positive, but uneven p orbitals, which aren't counted, often outweigh it.", "The isomer shift is against a source in Pt, from the density at the nucleus by a straight line that is fitted to the measured shifts of 12 sites. It misses those by nearly a fifth of their range, so the shift isn't given as a value."]}, "run_times": {"this_property": ["r²SCAN single point with electric field gradients (8 atoms, 200 k-points): 31 s on 4 vCPUs (Intel Xeon).", "r²SCAN single point (8 atoms, 200 k-points): 17 s on 4 vCPUs (AMD EPYC).", "Together these used 3.2 vCPU-minutes."]}}